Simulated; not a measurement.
{"formula": "In4AsP3", "space_group": "P-43m", "property": "point defect", "of": {"defect": "Si on P's site"}, "method": {"name": "HSE06 supercell at one k-point, with the atoms relaxed from where r²SCAN+rVV10 left them after a search in PBEsol, and corrected for its size", "program": "VASP 6.6.1, with our DFT code for the band gap and the permittivities, and pydefect 0.10.1 for the correction", "known_error": "Only two deep acceptors' levels were checked, which were 0.06 and 0.13 eV deeper than measured; those tests had no relaxation in the hybrid."}, "notes": ["Charges from +1 to −3 were calculated, in a supercell of 48 atoms whose images lie 10.3 Å apart. There, at one mean-value k-point, away from Γ, VASP relaxed twelve defect structures with PBEsol, and then, with r²SCAN+rVV10, the best at each charge that the defect held. A relaxation stops, often at its first step in the second functional, once it is predicted to gain under 4 meV more in the first or 8 meV in the second, and that gain is counted. One that runs out of steps may have up to 50 meV left. The size correction (after Kumagai and Oba) uses a static permittivity of 13.1.", "Only the nearest neighbours are listed, so longer bonds may be left out."], "caution": "Some of these results are doubtful; see the notes after them.", "structure": {"cell": {"a": 5.934}, "sites": [["In", "4e", 0.2539, 0.2539, 0.2539], ["As", "1a", 0, 0, 0], ["P", "3c", 0, 0.5, 0.5]], "relaxed_in": "r²SCAN+rVV10", "starting_structure": "an ordered model of a disordered alloy, made by putting other elements into a structure from the Materials Project or the Crystallography Open Database and relaxing it with the learned potential PET-OMat"}, "values": {"host_band_gap_eV": 1.14, "stable_charges": [0, -1], "transition_levels": [{"charges": "0/-1", "above_valence_band_eV": 0.12, "below_conduction_band_eV": 1.02}]}, "ground_state": {"method": "r²SCAN+rVV10", "program": "our DFT code", "energy_above_hull_meV_per_atom": 4, "magnetic_order": "none"}, "notes_on_the_results": {"notes": ["VASP then relaxed the perfect cell and three of the defect's structures in HSE06, on the same lattice but without dispersion forces. The perfect cell's atoms hardly moved. The valence-band top is the perfect cell's highest level, moved by r²SCAN's step from its k-point to the true top, and the gap of 1.1 eV is HSE06's by our DFT code.", "With r²SCAN+rVV10, VASP also ran the states that are stable or nearly so in a larger supercell, of 96 atoms whose images lie 14.5 Å apart, but at a charge of 0, a carrier that was held in the first cell didn't stay localised there. So they all keep the first cell's energies, of which that state's is less sure than usual.", "As the Fermi level rises through the gap, the defect's charge goes from 0 to −1. (0/−1) lies 0.12 eV above the valence-band top and 1.02 eV below the conduction-band bottom. No positive state was found to be stable in the gap (though the crossing (+1/0) lies only 0.15 eV inside the valence band).", "Counting from the valence-band top, the study from r²SCAN+rVV10's energies, in the same gap, has (0/−1) at 0.12 eV.", "At a charge of −1, it has 4 In at 2.54 Å, where P had 4 In at 2.56 Å. At a charge of 0, with one unpaired electron and 51% of the atoms' spin on one Si, one In and one As, it has 4 In at 2.55 to 2.66 Å, where P had 4 In at 2.56 Å.", "The defect's own relaxation in HSE06 gained 0.02 eV at +1, 0.01 eV at 0 and 0.00 eV at −1.", "The remaining notes are on the crystal's structure and ground state.", "At its size, the gap in r²SCAN+rVV10 is typically 20 to 40% too narrow, by our tests, and can be under half the real one."]}, "run_times": {"this_property": ["Our DFT code, r²SCAN single point, 2 runs (8 atoms): 5 s (54 k-points) and 9 s (256 k-points) on 4 vCPUs (AMD EPYC).", "Our DFT code, r²SCAN single point with band energies, 3 runs (8 atoms): from 7 s (108 k-points, bands at 3 k-points) to 14 s (108 k-points, bands at 51 k-points) on 4 vCPUs (AMD EPYC), summing to 28 s.", "Our DFT code, HSE06 single point (8 atoms, 5×5×5 k-mesh): 20 s on 16 vCPUs (AMD EPYC).", "Our DFT code, r²SCAN DFPT Γ-point phonons, permittivity and Born charges with their ground state (8 atoms, 108 k-points, 108-point k-mesh for the density and further k-points of its own for the field's response): 34 s on 16 vCPUs (AMD EPYC).", "pydefect, finite-size charge corrections, 15 runs: 2 to 3 s each on 4 vCPUs, summing to 35 s.", "Its runs, timed or not, include those on the perfect crystal, and the semilocal search for the defect's structures."]}}